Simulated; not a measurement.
{"formula": "MoPd5Au4", "space_group": "P4/mmm", "property": "Mössbauer parameters", "of": {"nucleus": "197Au"}, "method": {"name": "r²SCAN", "program": "dft", "known_error": "Those of linear gold(I) were 11 to 38% too small, and those of square-planar gold(III) up to 1.9 mm/s off, most of all where the measured one is near zero."}, "notes": ["Spin–orbit coupling is left out, which can move the gradients at and beside Au. In our tests it moved some heavy elements' by next to nothing, and Bi's in Bi₂Se₃ by over half."], "structure": {"cell": {"a": 2.81, "c": 20.149}, "sites": [["Mo", "1a", 0, 0, 0], ["Pd", "1d", 0.5, 0.5, 0.5], ["Pd", "2h", 0.5, 0.5, 0.0929], ["Pd", "2h", 0.5, 0.5, 0.2981], ["Au", "2g", 0, 0, 0.1975], ["Au", "2g", 0, 0, 0.3991]], "relaxed_in": "r²SCAN", "starting_structure": "a calculated one from the Alexandria database"}, "values": {"sites": {"Au1": {"isomer_shift_mm_per_s": null, "quadrupole_splitting_mm_per_s": 0.47, "Vzz_1e21_V_per_m2": 4.44, "asymmetry": 0, "Vzz_axis": "along c"}, "Au2": {"isomer_shift_mm_per_s": null, "quadrupole_splitting_mm_per_s": -0.07, "Vzz_1e21_V_per_m2": -0.68, "asymmetry": 0, "Vzz_axis": "along c"}}}, "ground_state": {"method": "r²SCAN", "program": "dft", "energy_above_hull_meV_per_atom": 11, "magnetic_order": "none"}, "notes_on_the_results": {"notes": ["The parameters are for atoms at rest. Velocities are for the γ ray of 77.3 keV. The splitting has the sign of eQVzz, for the ground level's tabulated quadrupole moment Q of +547 mb (Stone, IAEA, INDC(NDS)-0833, 2021). A site's number counts its element's sites in the structure's order.", "At Au1 the isomer shift comes out as +0.61 mm/s.", "At Au2 the isomer shift comes out as +0.27 mm/s.", "By Löwdin's projections in the DFT code, Au1's d orbitals hold 9.73 electrons, and dxy + dx²−y² − (dxz + dyz)/2 − dz² is −0.01, with z along the axis of Vzz; Au2's d orbitals hold 9.73 electrons, and dxy + dx²−y² − (dxz + dyz)/2 − dz² is −0.01, with z along the axis of Vzz. These counts move charge from anions to cations, so they compare only between sites with like neighbours, and to about 0.03 electron. A positive imbalance makes Vzz more positive, but uneven p orbitals, which aren't counted, often outweigh it.", "The isomer shift is against a source in Pt, from the density at the nucleus by a straight line that is fitted to the measured shifts of 12 sites. It misses those by nearly a fifth of their range, so the shift isn't given as a value."]}, "run_times": {"this_property": ["r²SCAN single point with electric field gradients (10 atoms, 2,646 k-points): 2.0 min on 4 vCPUs (Intel Xeon).", "r²SCAN single point with electric field gradients on a coarser k-mesh as a check (10 atoms, 1,156 k-points): 76 s on 4 vCPUs (Intel Xeon).", "r²SCAN single point (10 atoms, 676 k-points): 37 s on 4 vCPUs (AMD EPYC).", "Together these used 16 vCPU-minutes."]}}